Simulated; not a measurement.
{"formula": "Mn2PtCu", "space_group": "I-4m2", "property": "magnetic ground state among collinear orders", "method": {"name": "r²SCAN", "program": "dft", "known_error": "On metals of V to Ni other than oxides and halides in our tests, it told rightly whether a magnet has a net moment or is an antiferromagnet in 82 of 96, made strong magnets' net moments 14% too large on average, and gave moments to 13 of 22 that have no magnetic order. Its competing phases and elements may have used any of our builds. Put on one zero, their energies agreed within 0.13 meV per atom in nine of ten, but about one magnetic run in fifty ended in another state."}, "notes": ["The moments are spins alone, and a site's is that within a sphere whose radius is about 0.4 of its atom's shortest bond.", "A label such as Mn1 counts that element's sites, in the structure's order.", "The values with spin–orbit coupling rest on a further run, with no atom moved and the spins started along c. All the others leave it out.", "The polarisation is averaged over about 0.1 eV, and is negative since it favours the spin of the negative moments.", "Moments that are too large can reverse the polarisation's sign, as they do in iron.", "In our tests r²SCAN made most magnetic metals' net moments too large, a few by over half. A weak moment can be several times too large, and even a large one may not be real.", "r²SCAN's large moments on Mn made several metals' volumes over 5% too large in our tests."], "caution": "Some of these results are doubtful; see the notes after them.", "structure": {"cell": {"a": 3.754, "c": 7.829}, "sites": [["Mn", "2a", 0, 0, 0], ["Mn", "2c", 0, 0.5, 0.25], ["Pt", "2b", 0, 0, 0.5], ["Cu", "2d", 0, 0.5, 0.75]], "relaxed_in": "r²SCAN", "starting_structure": "a calculated one from the Alexandria database"}, "values": {"magnetic_order": "ferrimagnetic", "kind_of_order_is_decided_in_this_method": true, "net_moment_μB_per_formula_unit": 0.01, "magnetisation_T": 0.002, "site_moments_μB": {"Mn1": 3.88, "Mn2": -3.88}, "spin_polarisation_at_fermi_level_percent": -7, "with_spin_orbit": {"sizes_of_spin_moments_μB": {"Mn": 3.87}}, "without_it_on_the_same_k_points": {"sizes_of_spin_moments_μB": {"Mn": 3.88}}, "list_of_orders": [{"order": "the ground state's order (spins opposed in all of the Mn1–Mn2 pairs at 2.73 Å, none of the Mn1–Mn1 pairs at 3.80 Å and none of the Mn2–Mn2 pairs at 3.80 Å)", "energy_meV_per_magnetic_atom": -227}, {"order": "spins opposed in 3/4 of the Mn1–Mn2 pairs at 2.73 Å, half of the Mn1–Mn1 pairs at 3.80 Å and half of the Mn2–Mn2 pairs at 3.80 Å", "energy_meV_per_magnetic_atom": -165}, {"order": "spins opposed in half of the Mn1–Mn2 pairs at 2.73 Å, none of the Mn1–Mn1 pairs at 3.80 Å and none of the Mn2–Mn2 pairs at 3.80 Å", "energy_meV_per_magnetic_atom": -74}, {"order": "parallel spins", "energy_meV_per_magnetic_atom": 0}]}, "ground_state": {"method": "r²SCAN", "program": "dft", "energy_above_hull_meV_per_atom": 0}, "notes_on_the_results": {"notes": ["By their coarse meshes of k-points, the list's energies can be several meV off.", "Its opposed Mn moments are equal, as in an antiferromagnet, and it counts as ferrimagnetic only because no symmetry relates their sites. Spins are opposed in all of the Mn1–Mn2 pairs at 2.71 Å and in none of the Mn1–Mn1 pairs at 3.75 Å.", "This is the lowest state found from ten collinear starts. The list's distances and energies, per Mn, are from rougher runs with fewer k-points, on the structure relaxed from parallel spins. With the two compared states relaxed and with the full k-points, this state lies 240 meV per Mn below parallel spins. The list leaves out further states, from −63 up."]}}